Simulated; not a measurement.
{"molecule": "InMe(NCO)", "what": "The cross section and rate for the ionisation of (isocyanato)(methyl)indium by electrons, with its polarisability, in the gas", "formula": "C2H3InNO", "ligands": {"Me": "methyl", "NCO": "isocyanato"}, "about": "Each species is calculated as one molecule in vacuum, in its lowest form found. Molecules are chosen to fill series, and some have never been made.", "series": ["The ions of MMe(NCO), in the gas", "The ions of InMeX, in the gas", "The ions of InMeₙ(NCO), in the gas", "The ions of InMe₂₋ₙ(NCO)ₙ, in the gas"], "method": {"structure": "The lowest form found of the neutral, a doublet, from starts that the learned potential OrbMol-v2 proposed. It was relaxed in ωB97X-D3(BJ), in PySCF.", "cross_section": "The binary-encounter-Bethe (BEB) model of Kim and Rudd (Phys. Rev. A 50, 3954), a formula with no fitted constant, on the binding and kinetic energies of Hartree–Fock orbitals from PySCF 2.15.1. Those are in def2-TZVP. The level with the largest share (99%) of the orbital that ωB97X-D3(BJ)'s ion lacks is moved to ωB97M-V's vertical ionisation energy, as is any that lies above that, and the others keep Hartree–Fock's energies, which are often too deep. The rates depend strongly on those levels, so they're rougher than the peak. It's the total over all the ions that a collision gives, but leaves out excitation followed by autoionisation. Orbitals of like energies are listed together. Atoms beyond Ne have that basis uncontracted, and SBKJC core potentials, after Huo and Kim (Chem. Phys. Lett. 319, 576). Ionisation from those cores is left out.", "on_G₀W₀'s_levels": "The same sum, on ωB97X-D3(BJ)'s orbitals in that basis, with their binding energies from PySCF's G₀W₀ (density-fitted, by analytic continuation), and with no level moved. Each estimates a band of the photoelectron spectrum, without spin–orbit coupling, though beyond about 20 eV a real band often breaks up into satellites. Levels that DFT puts deeper than 40 eV only keep DFT's energies, and are marked so. A level's make-up is Löwdin's, in the free atoms' orbitals. Each spin has levels of its own, which only roughly stand for the ion's multiplets.", "dipole_and_polarisability": "ωB97M-V without its VV10 term, in PySCF, with all electrons in x2c-TZVPPall and diffuse functions. The polarisability is the electronic part alone, from the dipole in small static fields."}, "checks_against_measurements": ["On 13 measured peak cross sections of main-group molecules (etchants, CO2 and halides of Si, Ga, Ge and Sn), BEB on Hartree–Fock's levels is off by a mean of 1.54 Å² (20.6%), and it misses the limits that were set beforehand (20% in values, 50% in their differences, and 85% of those with the right sign). Its mean signed error is -9.8%, and its largest is 3.71 Å². Its differences between related molecules are 38% off, and 10 of the 11 that are clearly not zero have the right sign. On those 13, BEB on G₀W₀'s levels is off by 22.7%, and misses the limits too. On 7 more (alcohols, oxides of nitrogen and C2H2), which are too few to judge, the two are off by 12.5% and 20.6%, or 16.1% and 19.5% with a rough value for SiMe4.", "The rates, and the cross sections away from the peak, aren't checked.", "On 240 measured photoelectron bands up to 20 eV, of 50 small closed-shell molecules with no metal (matched in order), G₀W₀ is off by a mean of 0.24 eV (1.6%) and at most 1.0 eV, which passes the limit of 3% that was set beforehand. On 58 measured first bands of closed shells, many with heavy atoms, G₀W₀ is off by a mean of 0.15 eV (1.3%) and at most 0.5 eV, which passes the limit of 3% that was set beforehand. Radicals' aren't checked.", "On 16 measured polarisabilities (of hydrides, halides, three metallocenes and OsO4), ωB97M-V is off by a mean of 0.31 Å³ (3.6%), which passes the limit of 6% that was set beforehand, as do its trends. It had no case like this one, so this counts as unchecked."], "vertical_ionisation_energy_eV": {"ωB97M-V": 7.98, "PBE0-D3(BJ)": 7.93, "r²SCAN-D4": 7.93, "B2GP-PLYP-D3(BJ)": 7.93, "CCSD(T)": 7.95}, "Hartree–Fock_orbitals_[binding_eV,kinetic_eV,electrons]": [[8.5, 25.7, 1, "moved to the ionisation energy"], [10.8, 33.9, 1], [11.2, 49.0, 2], [11.6, 44.6, 2], [12.9, 32.7, 1], [15.5, 26.5, 4], [16.6, 47.0, 4], [17.5, 50.2, 2], [19.3, 68.3, 2], [25.0, 38.0, 1], [25.6, 42.5, 1], [28.4, 121.1, 9], [28.7, 112.8, 1], [32.8, 60.1, 2], [38.8, 74.6, 2], [97.8, 89.6, 6], [145.1, 59.7, 2], [307.4, 435.9, 4], [423.0, 601.9, 2], [559.8, 794.4, 2]], "BEB_cross_section_Å²": {"8 eV": 0.00268, "10 eV": 0.268, "12 eV": 0.662, "15 eV": 1.65, "20 eV": 3.72, "30 eV": 6.94, "50 eV": 10.0, "70 eV": 10.9, "100 eV": 10.9, "200 eV": 9.1, "500 eV": 5.63, "1000 eV": 3.5}, "its_peak": {"eV": 83, "Å²": 11.0}, "BEB_rate_coefficient_for_Maxwellian_electrons_m³_per_s": {"kT = 2 eV": {"value": 3.8e-16, "with_the_methods'_highest_and_lowest_ionisation_energies": [3.8e-16, 3.9e-16]}, "kT = 3 eV": {"value": 2.5e-15, "with_the_methods'_highest_and_lowest_ionisation_energies": [2.5e-15, 2.5e-15]}, "kT = 5 eV": {"value": 1.4e-14, "with_the_methods'_highest_and_lowest_ionisation_energies": [1.4e-14, 1.5e-14]}, "kT = 10 eV": {"value": 7.2e-14, "with_the_methods'_highest_and_lowest_ionisation_energies": [7.2e-14, 7.3e-14]}}, "on_G₀W₀'s_levels": {"G₀W₀_levels_[binding_eV,kinetic_eV,electrons,make-up]": [[8.1, 29.6, 1, "32% In 5s, 26% In 5p"], [10.4, 51.0, 3, "53% N 2p, 36% O 2p"], [10.7, 49.1, 1, "46% N 2p, 34% O 2p"], [11.2, 36.0, 1, "38% C 2p, 24% In 5s"], [12.0, 36.3, 1, "43% C 2p, 22% In 5s"], [14.6, 27.4, 4, "57% C 2p, 36% H 1s"], [14.9, 46.5, 4, "40% O 2p, 36% C 2p"], [15.6, 52.0, 1, "31% N 2p, 30% O 2p"], [15.8, 53.8, 1, "36% O 2p, 25% N 2p"], [16.8, 63.8, 2, "38% O 2p"], [22.3, 45.0, 2, "45% C 2s, 36% H 1s"], [24.9, 119.0, 9, "97% In 4d"], [25.1, 107.9, 1, "87% In 4d"], [27.7, 61.6, 2, "44% N 2s, 26% C 2p"], [32.9, 75.8, 2, "56% O 2s"], [85.5, 89.9, 6, "100% In 4p", "DFT's"], [128.6, 60.5, 2, "99% In 4s", "DFT's"], [281.1, 435.4, 4, "99% C 1s", "DFT's"], [391.7, 601.3, 2, "100% N 1s", "DFT's"], [523.3, 793.7, 2, "100% O 1s", "DFT's"]], "BEB_cross_section_Å²": {"10 eV": 0.218, "12 eV": 0.758, "15 eV": 1.88, "20 eV": 4.43, "30 eV": 8.08, "50 eV": 11.5, "70 eV": 12.4, "100 eV": 12.3, "200 eV": 10.2, "500 eV": 6.3, "1000 eV": 3.9}, "its_peak": {"eV": 81, "Å²": 12.5}, "BEB_rate_coefficient_for_Maxwellian_electrons_m³_per_s": {"kT = 2 eV": 4.1e-16, "kT = 3 eV": 2.8e-15, "kT = 5 eV": 1.7e-14, "kT = 10 eV": 8.4e-14}, "agreement": "Its first level, at 8.12 eV, is 2% above ωB97M-V's vertical ionisation energy. Its peak is 13% above that on Hartree–Fock's levels, and its rate at kT = 3 eV is 13% above theirs."}, "in_ωB97M-V": {"dipole_moment_D": 4.51, "mean_polarisability_Å³": 12.1}, "atoms_in_ωB97X-D3(BJ)_Å": "In 0.000 0.000 0.000; C 0.313 -0.485 -2.108; H -0.670 -0.690 -2.536; H 0.926 -1.388 -2.139; H 0.802 0.332 -2.633; O -1.741 -2.116 3.153; C -1.357 -1.816 2.084; N -0.980 -1.554 0.973", "run_times": ["ωB97X-D3(BJ) relaxations of a neutral species, with its vibrations, and its single points in four functionals and with spin–orbit coupling, and its ions at that structure, its Hartree–Fock orbitals and its dipole in small fields, in PySCF (8 atoms): 1,197 s on 4 vCPUs (Intel Xeon).", "ωB97X-D3(BJ) single points of a neutral and its cation, with the neutral's Hartree–Fock orbitals and G0W0 levels, in PySCF (8 atoms): 56 s on 4 vCPUs (Intel Xeon)."]}